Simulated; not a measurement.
{"formula": "HfTiO4", "space_group": "P1", "property": "Seebeck coefficient against doping and temperature", "of": {"carriers": "electrons"}, "method": {"name": "Boltzmann equation at a constant relaxation time, on HSE06's bands with spin–orbit coupling, as our own script fitted them to its levels and r²SCAN's", "program": "The DFT code and BoltzTraP2 26.3.1", "known_error": "In our only tests with gaps over 1 eV in r²SCAN, on three oxides and TiCoSb, whose gaps reach 2.2 eV, it fell short of all 14 measured coefficients, typically by a third. Our checks add no k-points between the lines that a note describes, so a value can occasionally be off by several times what they show, above all where many bands cross near an edge, as in a supercell."}, "notes": ["Each mass is that of one parabolic band with as many electrons and the same conductivity or Seebeck coefficient.", "While one sign of carrier conducts, the coefficient depends on how the relaxation time changes with energy, and not on its length. The second set of values has scattering in proportion to the density of states, which in doped crystals missed measurements by more, nearly always falling short, and sometimes had the wrong sign.", "Doping only moves the Fermi level in the static crystal's bands, which is crude at 10²¹ per cm³. Phonon drag and polarons are left out, and whether the crystal can be so doped or so heated isn't calculated.", "The remaining notes are on the crystal's structure and ground state.", "In a wide-gap oxide of Ti, V, Nb, Ta, Mo or W, the gap in r²SCAN is typically 0 to 15% below the measured edge of absorption, by our tests."], "caution": "Some of these results are doubtful; see the notes after them.", "values": {"net_doping_per_cm3": [1e+18, 1e+19, 1e+20, 1e+21], "seebeck_coefficient_microvolt_per_K": {"300 K": [-719, -520, -321, -120], "600 K": [-765, -567, -368, -168], "900 K": [-799, -601, -402, -204]}, "seebeck_coefficient_with_scattering_by_density_of_states_microvolt_per_K": {"300 K": [-729, -531, -333, -139], "600 K": [-766, -567, -368, -163], "900 K": [-784, -585, -386, -182]}, "seebeck_coefficient_by_axis_microvolt_per_K": {"best conducting": {"300 K": [-722, -523, -325, -123], "600 K": [-761, -562, -364, -160], "900 K": [-786, -588, -389, -188]}, "second": {"300 K": [-682, -484, -284, -85], "600 K": [-830, -632, -437, -271], "900 K": [-904, -706, -508, -316]}, "third": {"300 K": [-694, -495, -296, -88], "600 K": [-758, -560, -362, -171], "900 K": [-828, -630, -432, -245]}}, "conductivity_over_relaxation_time_1e18_per_ohm_m_s": {"300 K": [0.0043, 0.043, 0.43, 3.8], "600 K": [0.0034, 0.034, 0.34, 3.1], "900 K": [0.0027, 0.027, 0.27, 2.5]}, "conductivity_over_relaxation_time_by_axis_1e18_per_ohm_m_s": {"best conducting": {"300 K": [0.012, 0.12, 1.2, 11], "600 K": [0.0094, 0.094, 0.94, 8.6], "900 K": [0.0072, 0.072, 0.71, 6.5]}, "second": {"300 K": [0.00081, 0.0081, 0.079, 0.53], "600 K": [0.00066, 0.0066, 0.066, 0.64], "900 K": [0.00081, 0.0081, 0.081, 0.85]}, "third": {"300 K": [0.00035, 0.0035, 0.034, 0.27], "600 K": [0.00024, 0.0024, 0.023, 0.2], "900 K": [0.0002, 0.002, 0.019, 0.18]}}, "fermi_level_above_the_conduction_band_bottom_eV": {"300 K": [-0.17, -0.11, -0.05, 0.03], "600 K": [-0.37, -0.25, -0.13, 0.0], "900 K": [-0.6, -0.42, -0.24, -0.04]}, "conductivity_mass_in_electron_masses": {"300 K": [6.6, 6.6, 6.6, 7.3], "600 K": [8.2, 8.2, 8.2, 9.0], "900 K": [10, 10, 10, 11]}, "seebeck_mass_in_electron_masses": {"300 K": [5.7, 5.7, 5.6, 4.5], "600 K": [4.1, 4.1, 4.1, 3.6], "900 K": [3.6, 3.6, 3.5, 3.3]}, "highest_power_factor_over_relaxation_time_1e10_W_per_m_K2_s": {"300 K": 6.7, "600 K": 9.0, "900 K": 10}, "doping_at_that_power_factor_per_cm3": {"300 K": 5e+20, "600 K": 8e+20, "900 K": 1e+21}, "seebeck_coefficient_at_that_power_factor_microvolt_per_K": {"300 K": -184, "600 K": -188, "900 K": -204}, "gap_of_these_bands_eV": 4.63}, "structure": {"cell": {"a": 4.753, "b": 5.609, "c": 10.083, "alpha": 90.34, "beta": 91.18, "gamma": 90.11}, "sites": [["Hf", "1a", 0, 0, 0], ["Hf", "1a", 0.004, 0.0089, 0.4955], ["Hf", "1a", 0.0099, 0.3785, 0.7545], ["Hf", "1a", 0.5113, 0.5134, 0.4921], ["Ti", "1a", 0.0044, 0.3795, 0.2435], ["Ti", "1a", 0.5012, 0.8626, 0.7501], ["Ti", "1a", 0.5002, 0.8772, 0.2459], ["Ti", "1a", 0.5044, 0.515, 1.0023], ["O", "1a", 0.2124, 0.3056, 0.4047], ["O", "1a", 0.2282, 0.075, 0.1707], ["O", "1a", 0.2414, 0.2994, 0.9241], ["O", "1a", 0.2514, 0.0775, 0.6676], ["O", "1a", 0.2629, 0.5744, 0.1598], ["O", "1a", 0.2825, 0.5877, 0.659], ["O", "1a", 0.2755, 0.7895, 0.9046], ["O", "1a", 0.297, 0.8061, 0.4044], ["O", "1a", 0.7012, 0.8023, 0.0878], ["O", "1a", 0.7207, 0.5807, 0.8464], ["O", "1a", 0.7338, 0.7962, 0.5942], ["O", "1a", 0.7528, 0.5846, 0.327], ["O", "1a", 0.7567, 0.082, 0.3271], ["O", "1a", 0.77, 0.0725, 0.8292], ["O", "1a", 0.7727, 0.3116, 0.0832], ["O", "1a", 0.7896, 0.2965, 0.5833]], "relaxed_in": "r²SCAN", "starting_structure": "a calculated one from the Materials Project"}, "ground_state": {"method": "r²SCAN", "program": "dft", "energy_above_hull_meV_per_atom": 29, "magnetic_order": "none"}, "notes_on_the_results": {"notes": ["The electrons are so heavy that they may hop rather than move in bands, which the calculation assumes.", "The bands are r²SCAN's, corrected by a fit to HSE06's own levels at 40 k-points. Near the edges the fit misses a point that is left out of it by about 4 meV, on average.", "The bands have a gap of 4.63 eV, against a gap of 3.40 eV in r²SCAN with spin–orbit coupling.", "Within 0.3 eV of their bottom, the conduction bands have minima at Γ (one valley), at Γ (one valley, 0.15 eV higher) and at Γ (one valley, 0.23 eV higher).", "The sums count the calculated bands' states within 1.2 eV of the band edges, with BoltzTraP2's limit on the Fermi function's argument (fd._FD_XMAX) set to 60. For the second set, our script finds the mean squared velocity at each energy in bins of 0.005 meV, on up to eight randomly shifted k-meshes.", "BoltzTraP2 interpolated the bands from 616 k-points that symmetry leaves distinct, and misses further points near the edges by about 1 meV. The crystal's lattice planes lie up to 10.1 Å apart, so each k-point near a band edge was put on a line of 12 across the zone, at right angles to those planes. As a check, the sums were repeated with lines of half as many, and with a Fourier series that is smoother from one line to the next, each time with other random shifts. That changes the given tables of Seebeck coefficients and conductivities by 2% or less, with a coefficient's size taken as at least 86 μV/K and at most 500.", "The values without an axis are for grains of all orientations side by side. In so low a symmetry the axes are the conductivity's principal ones, which are found anew at each doping and temperature. It can conduct under 5% as well along the second and along the third as it does at best, so the coefficient there is of little use.", "The highest power factor is sought among the dopings of 10¹⁷ to 10²¹ per cm³ that give the coefficient the carriers' own sign, and leave the Fermi level within 0.5 eV of the gap. At 900 K it is still rising at one of those limits."]}, "run_times": {"this_property": ["r²SCAN+SOC single point with band energies, 8 runs (24 atoms, 32 k-points): from 31 s (bands at 10 k-points) to 82 s (bands at 54 k-points) on 16 vCPUs (AMD EPYC), summing to 7.2 min.", "Gaussian-process model of a hybrid's correction to the bands, 3 runs: 2 to 3 s each on 4 vCPUs (AMD EPYC), summing to 8 s.", "HSE06+SOC single point with band energies, 5 runs (24 atoms, 18 k-points, bands at 6 k-points, light settings): 2.1 to 2.6 min each on 32 vCPUs (AMD EPYC), summing to 12 min.", "r²SCAN+SOC single point with band energies, 7 runs (24 atoms, 32 k-points): from 1.7 min (bands at 58 k-points) to 4.0 min (bands at 57 k-points) on 16 vCPUs (Intel Xeon), summing to 21 min.", "BoltzTraP2, band interpolation and Boltzmann transport, 3 runs (24 atoms, 52 bands): from 56 s (325 irreducible k-points) to 82 s (616 irreducible k-points) on 4 vCPUs (AMD EPYC), summing to 3.2 min.", "BoltzTraP2, band interpolation and search for valleys (24 atoms, 52 bands, 219 irreducible k-points): 5 s on 4 vCPUs (AMD EPYC).", "Together these used 14 vCPU-hours."]}}